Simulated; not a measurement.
{"material": "amorphous SiO₂/largely crystalline HfO₂ with an oxide layer of 75% Sc and 25% Be", "family": "dipole layers between amorphous silica and largely crystalline hafnia", "design": {"dopant": "Be", "codopant": "Sc", "share": 75}, "added_cations_1e14_per_cm2": {"Be": 1.81, "Sc": 5.44}, "method": "Learned potentials made this structure. NEP89 quenched the two films, and PET-MAD relaxed them, and then, with every mass set to 25 u, melted the middle of the stack at 5000 K, held it at 3200 K for 4.5 ps, cooled it to 1400 K in 9 ps and then to 100 K, and relaxed it. r²SCAN at 500 eV (PAW, Γ point, dipole correction) then relaxed it for up to 12 steps, towards 0.12 eV/Å. Atoms tagged 0 stayed where the potentials put them, and those tagged 2 moved as one body. The undoped stacks' and crystalline oxides' values were calculated beforehand in the DFT code, with the same PAW files. A threshold shift is the vacuum step of a blank, which is the same stack with a layer of HfO₂, less this stack's.", "check_against_measurements": "This method missed its check: for six elements, differences between mean shifts were 0.32 V off, where 0.25 was allowed and predicting no change gives 0.44. That supports a large change's direction, and not its size. The other quantities are unchecked. No measured shift was compared for Be. Measured with Sc alone, in other stacks: −0.05 V for a whole film of its oxide, with fixed charge taken out (Adachi et al., ECS Transactions 11(4), 157, 2007).", "limits": "There is no silicon channel, gate metal or fixed charge, and the layer was put at the interface by hand. The potentials have no explicit long-range electrostatics. PET-MAD's energies favour large dipoles more than r²SCAN's do, so it probably exaggerates differences between layers. The slab's free faces can set its gap. The melt's height is fixed by an assumed volume for each oxide, which the added thickness mostly repeats.", "note": "This is one small glass. Its step scatters from glass to glass by 0.6 to 1.2 V, depending on the layer, so only the mean of many is a prediction. A state's shares are as the DFT code divides it among the atoms, and another division would give other shares.", "zero_of_the_shifts": "The blank only adds HfO₂ to HfO₂, which should shift nothing, yet its vacuum step lies 0.26 ± 0.05 V from that of the stack with no layer, for an unknown cause. So the zero of these shifts is unsure by about that much, and those from the blank were mostly more negative than the measured ones. This layer's mean shift is negative from the blank and positive from the stack with no layer, so the calculation doesn't show which way it moves a threshold.", "threshold_shift_of_all_cells_V": {"mean": -0.103, "standard_error": 0.061, "cells": 128, "mean_from_the_stack_with_no_layer": 0.162}, "r2SCAN": {"vacuum_step_hafnia_less_silica_eV": -1.08, "slab_gap_eV": 4.27, "highest_filled_state_shares": {"O": 0.95, "Si": 0.0, "Hf": 0.05, "Sc": 0.0, "Be": 0.0}, "lowest_empty_state_shares": {"O": 0.29, "Si": 0.02, "Hf": 0.14, "Sc": 0.55, "Be": 0.0}, "threshold_shift_V": -0.923, "largest_force_left_eV_per_angstrom": 0.034, "dopants": {"Be": {"effective_coordination_number": 3.4, "oxygen_bond_angstrom": 1.585, "share_of_its_oxygens_on_Si": 0.57, "share_of_its_oxygens_on_Hf": 0.43}, "Sc": {"effective_coordination_number": 4.53, "oxygen_bond_angstrom": 2.064, "share_of_its_oxygens_on_Si": 0.77, "share_of_its_oxygens_on_Hf": 0.27}}, "Si_O_Si_bridges": 39, "oxygens_on_one_Si": 18, "O_O_bonds": 0}, "structure_from_the_learned_potentials": {"cell_angstrom": [10.5, 10.5, 29.0], "elements": "O O Si O Si Si Si O O O O Si O O O O O O O Si O Si O Si O Si Si O O Si O Si O O O O O Si O O Si O Si Si O O Si O O O O Si Si O O O Si O Si O O O O O O O O Si O Si Si O Hf O O Hf O Hf O O Hf O Hf O O O O O Hf Hf O O Hf O O O O Hf O O Hf O O O O O O O Hf Hf O O O O Hf O Hf O Hf Hf O O Hf Hf Hf O O Hf O O Hf O Hf O O O O Hf O Hf O O O O O Sc O O Sc O Sc Sc Be O O O Sc Sc O O O O Be", "tags": "0111000110110110100101010110110110111100010001011111101100011000100111012211111112222121122112112121121111221221212222211222112122222111221121211111111111111111111", "positions_angstrom": [[1.367, 3.552, 9.112], [6.674, 6.288, 13.241], [6.939, 4.822, 9.534], [6.178, 3.728, 12.3], [2.68, 0.043, 7.316], [1.785, 3.06, 7.615], [7.221, 2.867, 6.0], [2.93, 0.799, 13.152], [9.955, 8.685, 11.767], [1.906, 1.447, 7.548], [7.245, 9.228, 11.56], [3.272, 6.453, 11.414], [5.672, 4.278, 8.704], [0.503, 1.993, 13.247], [2.063, 7.095, 12.284], [3.459, 10.0, 8.662], [6.703, 2.021, 15.805], [0.466, 3.497, 6.69], [2.461, 7.602, 8.642], [9.512, 2.4, 13.742], [6.526, 1.433, 5.599], [1.518, 8.998, 15.318], [8.234, 2.994, 7.352], [7.578, 10.406, 10.544], [9.153, 5.465, 6.622], [5.941, 5.355, 12.137], [7.574, 0.723, 15.316], [6.089, 9.77, 6.833], [9.174, 0.33, 10.547], [7.282, 2.738, 11.518], [8.081, 5.749, 8.941], [10.441, 9.872, 10.783], [0.667, 4.853, 11.523], [5.876, 3.805, 6.213], [4.684, 9.194, 12.974], [8.559, 8.525, 14.229], [6.265, 5.802, 10.643], [1.728, 4.095, 10.62], [10.291, 7.312, 7.936], [7.688, 7.738, 7.411], [4.943, 3.433, 7.524], [2.237, 2.702, 11.371], [8.811, 6.591, 7.743], [9.366, 3.856, 6.47], [3.839, 0.305, 6.169], [3.77, 7.951, 10.758], [5.399, 0.698, 6.565], [2.946, 5.227, 10.413], [3.654, 6.26, 15.356], [10.011, 9.088, 18.273], [0.697, 9.087, 13.883], [9.876, 8.224, 13.318], [2.094, 6.029, 15.403], [5.242, 8.067, 8.623], [7.701, 3.588, 10.221], [5.97, 4.548, 16.051], [3.756, 8.474, 9.194], [8.5, 3.417, 5.081], [6.584, 8.789, 8.0], [6.769, 1.277, 10.988], [10.049, 6.626, 13.366], [1.533, 9.385, 7.02], [3.312, 3.668, 7.313], [7.314, 9.8, 9.049], [6.592, 0.021, 14.216], [0.505, 9.265, 9.413], [5.182, 1.82, 7.756], [1.725, 1.508, 12.329], [9.429, 3.727, 14.62], [6.437, 3.229, 16.841], [1.046, 8.33, 8.199], [1.25, 0.123, 11.47], [8.421, 9.562, 22.385], [4.923, 0.497, 23.912], [8.454, 6.727, 20.023], [1.212, 10.338, 18.327], [1.375, 9.291, 20.182], [4.811, 5.311, 18.637], [5.026, 9.325, 20.193], [4.778, 1.515, 20.185], [10.183, 2.572, 19.759], [10.169, 5.43, 22.103], [1.417, 4.31, 22.389], [3.171, 0.174, 22.1], [3.17, 5.421, 22.094], [3.057, 9.088, 14.809], [10.171, 0.179, 22.092], [8.402, 4.039, 20.222], [1.302, 5.169, 18.551], [6.671, 6.897, 23.485], [1.419, 0.496, 23.913], [1.278, 7.453, 15.765], [4.715, 8.705, 16.922], [1.416, 2.938, 23.863], [3.123, 9.399, 18.196], [6.516, 8.555, 17.961], [4.916, 2.939, 23.867], [8.569, 5.252, 18.487], [3.169, 2.895, 21.907], [10.077, 1.123, 18.288], [6.666, 2.588, 19.739], [8.418, 5.749, 23.919], [3.845, 6.998, 17.945], [1.387, 3.944, 20.296], [1.658, 6.768, 19.813], [1.752, 1.531, 19.382], [10.17, 8.152, 21.906], [6.67, 8.15, 21.902], [6.67, 7.683, 19.84], [10.171, 6.9, 23.491], [4.92, 5.748, 23.908], [4.865, 6.733, 20.173], [10.171, 2.903, 21.905], [8.434, 1.525, 20.078], [3.171, 6.894, 23.482], [3.17, 8.147, 21.898], [10.172, 1.646, 23.487], [6.672, 0.178, 22.095], [6.671, 1.644, 23.49], [3.254, 2.762, 19.841], [8.014, 10.226, 16.531], [8.422, 0.496, 23.913], [1.42, 9.561, 22.384], [3.171, 1.644, 23.491], [10.212, 7.823, 19.809], [5.0, 4.091, 20.297], [8.42, 8.191, 23.858], [3.246, 8.039, 19.749], [4.92, 8.189, 23.856], [8.422, 2.938, 23.861], [4.92, 4.306, 22.388], [6.671, 5.425, 22.097], [8.421, 4.313, 22.39], [8.576, 6.245, 16.383], [8.551, 2.54, 12.453], [8.312, 9.238, 20.211], [1.422, 8.19, 23.857], [4.922, 9.56, 22.384], [6.518, 0.727, 18.743], [8.408, 0.023, 18.621], [1.422, 5.748, 23.914], [7.716, 3.386, 17.842], [6.665, 2.899, 21.91], [10.218, 6.432, 18.351], [10.231, 3.919, 18.309], [7.892, 8.101, 16.233], [5.339, 3.116, 18.05], [3.095, 4.222, 18.402], [6.615, 8.642, 13.248], [1.446, 5.332, 14.106], [2.751, 9.098, 12.68], [4.521, 0.188, 14.365], [5.335, 0.228, 19.59], [4.384, 5.809, 12.448], [1.167, 10.154, 16.333], [6.664, 5.965, 18.462], [10.003, 5.438, 15.137], [5.493, 5.998, 14.894], [6.02, 7.872, 15.447], [8.955, 1.158, 14.614], [1.343, 5.119, 16.517], [4.752, 10.496, 16.275], [0.887, 5.887, 12.706]]}, "structure_after_r2SCAN": {"cell_angstrom": [10.5, 10.5, 29.0], "elements": "O O Si O Si Si Si O O O O Si O O O O O O O Si O Si O Si O Si Si O O Si O Si O O O O O Si O O Si O Si Si O O Si O O O O Si Si O O O Si O Si O O O O O O O O Si O Si Si O Hf O O Hf O Hf O O Hf O Hf O O O O O Hf Hf O O Hf O O O O Hf O O Hf O O O O O O O Hf Hf O O O O Hf O Hf O Hf Hf O O Hf Hf Hf O O Hf O O Hf O Hf O O O O Hf O Hf O O O O O Sc O O Sc O Sc Sc Be O O O Sc Sc O O O O Be", "tags": "0111000110110110100101010110110110111100010001011111101100011000100111012211111112222121122112112121121111221221212222211222112122222111221121211111111111111111111", "positions_angstrom": [[1.367, 3.552, 9.112], [6.661, 6.181, 13.29], [6.952, 4.802, 9.544], [6.154, 3.667, 12.277], [2.68, 0.043, 7.316], [1.785, 3.06, 7.615], [7.221, 2.867, 6.0], [2.921, 0.71, 13.21], [9.97, 8.578, 11.797], [1.906, 1.447, 7.548], [7.198, 9.176, 11.576], [3.263, 6.406, 11.413], [5.672, 4.278, 8.704], [0.476, 1.888, 13.263], [2.064, 7.015, 12.314], [3.459, 10.0, 8.662], [6.657, 1.835, 15.875], [0.466, 3.497, 6.69], [2.461, 7.602, 8.642], [9.488, 2.295, 13.773], [6.526, 1.433, 5.599], [1.496, 8.839, 15.388], [8.234, 2.994, 7.352], [7.569, 10.352, 10.57], [9.153, 5.465, 6.622], [5.931, 5.296, 12.146], [7.562, 0.57, 15.371], [6.089, 9.77, 6.833], [9.169, 0.245, 10.616], [7.284, 2.694, 11.517], [8.081, 5.749, 8.941], [10.441, 9.785, 10.824], [0.678, 4.77, 11.567], [5.876, 3.805, 6.213], [4.657, 9.071, 13.059], [8.538, 8.395, 14.244], [6.292, 5.771, 10.669], [1.729, 4.023, 10.645], [10.291, 7.312, 7.936], [7.688, 7.738, 7.411], [4.943, 3.433, 7.524], [2.214, 2.603, 11.376], [8.811, 6.591, 7.743], [9.366, 3.856, 6.47], [3.839, 0.305, 6.169], [3.752, 7.908, 10.751], [5.399, 0.698, 6.565], [2.94, 5.163, 10.43], [3.68, 6.102, 15.46], [9.95, 8.856, 18.361], [0.676, 8.953, 13.956], [9.868, 8.103, 13.351], [2.115, 5.867, 15.476], [5.242, 8.067, 8.623], [7.709, 3.558, 10.224], [5.954, 4.352, 16.105], [3.756, 8.474, 9.194], [8.5, 3.417, 5.081], [6.584, 8.789, 8.0], [6.772, 1.238, 10.983], [10.068, 6.508, 13.412], [1.533, 9.385, 7.02], [3.312, 3.668, 7.313], [7.314, 9.8, 9.049], [6.566, -0.145, 14.292], [0.505, 9.265, 9.413], [5.182, 1.82, 7.756], [1.722, 1.416, 12.367], [9.442, 3.61, 14.671], [6.397, 3.039, 16.917], [1.046, 8.33, 8.199], [1.245, 0.028, 11.521], [8.365, 9.313, 22.484], [4.867, 0.249, 24.011], [8.399, 6.494, 20.121], [1.162, 10.116, 18.43], [1.315, 9.06, 20.274], [4.765, 5.099, 18.75], [4.982, 9.097, 20.285], [4.706, 1.285, 20.264], [10.12, 2.353, 19.851], [10.112, 5.181, 22.202], [1.36, 4.062, 22.488], [3.115, -0.075, 22.199], [3.113, 5.172, 22.193], [3.029, 8.956, 14.878], [10.115, -0.07, 22.191], [8.349, 3.807, 20.308], [1.244, 4.94, 18.626], [6.614, 6.648, 23.584], [1.362, 0.247, 24.012], [1.285, 7.288, 15.832], [4.69, 8.5, 17.007], [1.36, 2.689, 23.962], [3.083, 9.195, 18.291], [6.515, 8.355, 18.041], [4.859, 2.691, 23.966], [8.511, 5.03, 18.592], [3.112, 2.647, 22.006], [10.024, 0.891, 18.411], [6.599, 2.355, 19.833], [8.361, 5.501, 24.018], [3.838, 6.81, 18.046], [1.32, 3.719, 20.389], [1.609, 6.544, 19.88], [1.712, 1.307, 19.466], [10.113, 7.904, 22.005], [6.613, 7.902, 22.001], [6.62, 7.463, 19.931], [10.114, 6.651, 23.59], [4.864, 5.499, 24.007], [4.812, 6.507, 20.281], [10.115, 2.654, 22.004], [8.37, 1.297, 20.171], [3.114, 6.646, 23.581], [3.114, 7.898, 21.997], [10.115, 1.397, 23.586], [6.615, -0.07, 22.194], [6.614, 1.395, 23.589], [3.191, 2.543, 19.946], [8.008, 10.078, 16.587], [8.365, 0.248, 24.012], [1.364, 9.312, 22.483], [3.114, 1.396, 23.59], [10.159, 7.591, 19.897], [4.956, 3.854, 20.391], [8.363, 7.943, 23.958], [3.196, 7.819, 19.839], [4.863, 7.94, 23.955], [8.366, 2.689, 23.96], [4.863, 4.058, 22.487], [6.614, 5.177, 22.196], [8.364, 4.064, 22.49], [8.555, 6.111, 16.413], [8.53, 2.488, 12.484], [8.254, 9.005, 20.307], [1.366, 7.941, 23.956], [4.865, 9.312, 22.483], [6.454, 0.503, 18.843], [8.342, -0.199, 18.721], [1.366, 5.5, 24.013], [7.677, 3.174, 17.917], [6.609, 2.65, 22.009], [10.155, 6.2, 18.437], [10.183, 3.688, 18.388], [7.878, 7.957, 16.288], [5.298, 2.921, 18.122], [3.05, 4.023, 18.52], [6.596, 8.529, 13.271], [1.48, 5.216, 14.153], [2.732, 9.014, 12.75], [4.5, 0.05, 14.481], [5.267, 0.001, 19.682], [4.383, 5.768, 12.435], [1.113, 9.954, 16.435], [6.614, 5.754, 18.536], [10.012, 5.327, 15.197], [5.53, 5.838, 14.971], [6.004, 7.716, 15.518], [8.911, 1.045, 14.628], [1.35, 4.957, 16.583], [4.736, 10.294, 16.376], [0.907, 5.781, 12.758]]}, "run_times": ["melt and quench of 2 cells with the learned potential PET-MAD, 64 runs (163 atoms): 2,626 to 5,977 s each on 4 vCPUs (AMD EPYC, Intel Xeon).", "r²SCAN relaxation, 128 runs (163 atoms): 97 to 1,027 s each on 16 vCPUs (AMD EPYC, Intel Xeon).", "HSE06 single point, 4 runs (163 atoms): 608 to 987 s each on 16 vCPUs (AMD EPYC, Intel Xeon)."]}